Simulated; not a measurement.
{"formula": "YMnGeO5", "space_group": "P-1", "property": "Bader charges", "method": {"name": "r²SCAN+U (U = 1.7 eV on Mn), with Bader's analysis of the density", "program": "our DFT code", "known_error": "In our tests on over 100 crystals, our DFT code's and VASP's mean charges of an element differed by 0.01 e in the median, and by about 0.3 e at most, in perchlorates, where our DFT code's match a calculation with all the electrons."}, "notes": ["Sites are numbered by element in the order of the structure's list, and are given only where an element's atoms differ by 0.05 e or more.", "A Bader charge is not an oxidation state: in a salt it's usually smaller, and in an alloy it also counts how the atoms share the space.", "Our own script averages the atoms' charges, and gives any maximum of the density on a bond between two like atoms of a non-metal or metalloid to those atoms.", "The remaining notes are on the crystal's structure and ground state.", "In our tests on oxides, the gap in r²SCAN with a U missed measured ones by 0.5 eV on average, and was about as often too wide as too narrow.", "r²SCAN+U can choose the wrong magnetic order, or give one to a crystal that really has none."], "structure": {"cell": {"a": 5.502, "b": 5.709, "c": 6.867, "alpha": 107.1, "beta": 98.29, "gamma": 108.1}, "sites": [["Y", "2i", 0.3531, 0.6999, 0.2247], ["Mn", "1a", 0, 0, 0], ["Mn", "1b", 0, 0, 0.5], ["Ge", "2i", 0.3068, 0.6609, 0.7383], ["O", "2i", 0.0368, 0.6534, 0.8512], ["O", "2i", 0.0867, 0.9225, 0.2401], ["O", "2i", 0.2892, 0.3457, 0.5925], ["O", "2i", 0.3269, 0.8603, 0.5877], ["O", "2i", 0.4271, 0.2507, 0.0419]], "relaxed_in": "r²SCAN+U (U = 1.7 eV on Mn)", "starting_structure": "a calculated one from the Open Quantum Materials Database"}, "values": {"mean_charges_e": {"Y": 2.3, "Mn": 1.87, "Ge": 2.43, "O": -1.32}, "charges_of_unlike_sites_e": {"O1": -1.34, "O2": -1.23, "O3": -1.31, "O4": -1.35, "O5": -1.37}, "mean_basin_volumes_Å3": {"Y": 12.4, "Mn": 8.0, "Ge": 7.7, "O": 13.3}}, "ground_state": {"method": "r²SCAN+U", "program": "our DFT code", "energy_above_hull_meV_per_atom": 18, "magnetic_order": "antiferromagnetic"}, "run_times": {"this_property": ["Our DFT code, r²SCAN+U single point with Bader charges (32 atoms, 120 k-points, spin-polarised): 1.7 min on 16 vCPUs (AMD EPYC)."]}}